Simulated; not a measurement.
{"formula": "GaCrSe3", "space_group": "Pnma", "property": "magnetic ground state among collinear orders", "method": {"name": "r²SCAN", "program": "dft", "known_error": "On insulators without a U in our tests, it told rightly whether a magnet has a net moment or is an antiferromagnet in 124 of 135, missed measured ordered moments by 0.4 μB on average, and gave an order to 9 of 22 that really have none. Its competing phases and elements may have used one too. Put on one zero, their energies agreed within 0.13 meV per atom in nine of ten, but about one magnetic run in fifty ended in another state."}, "notes": ["The moments are spins alone, and a site's is that within a sphere whose radius is about 0.4 of its atom's shortest bond.", "A label such as Se1 counts that element's sites, in the structure's order."], "caution": "Some of these results are doubtful; see the notes after them.", "values": {"magnetic_order": "antiferromagnetic", "kind_of_order_is_decided_in_this_method": true, "net_moment_μB_per_formula_unit": 0.0, "site_moments_μB": {"Cr": [2.94, -2.94], "Se1": [0.08, -0.08], "Se2": [0.03, -0.03], "Se3": [0.09, -0.09]}, "list_of_orders": [{"order": "the ground state's order (spins opposed in none of the Cr–Cr pairs at 3.76 Å, none at 3.88 Å and all at 6.21 Å)", "energy_meV_per_magnetic_atom": -3.2}, {"order": "spins opposed in none of the Cr–Cr pairs at 3.76 Å, none at 3.88 Å and half at 6.21 Å", "energy_meV_per_magnetic_atom": -1.3}, {"order": "parallel spins", "energy_meV_per_magnetic_atom": 0}, {"order": "spins opposed in none of the Cr–Cr pairs at 3.76 Å, half at 3.88 Å and half at 6.21 Å", "energy_meV_per_magnetic_atom": 6.2}, {"order": "spins opposed in all of the Cr–Cr pairs at 3.76 Å, half at 3.88 Å and all at 6.21 Å", "energy_meV_per_magnetic_atom": 40}]}, "structure": {"cell": {"a": 10.268, "b": 3.762, "c": 12.494}, "sites": [["Ga", "4c", 0.2344, 0.25, 0.2066], ["Cr", "4c", 0.4032, 0.25, 0.89], ["Se", "4c", 0.2655, 0.25, 0.3955], ["Se", "4c", 0.4091, 0.25, 0.6817], ["Se", "4c", 0.4271, 0.25, 0.0952]], "relaxed_in": "r²SCAN", "starting_structure": "a measured one from the Crystallography Open Database"}, "ground_state": {"method": "r²SCAN", "program": "dft", "energy_above_hull_meV_per_atom": 0}, "notes_on_the_results": {"notes": ["By their coarse meshes of k-points, the list's energies can be several meV off.", "Spins are parallel out to 3.88 Å, and opposed in all of the Cr–Cr pairs at 6.21 Å and in none at 6.58 Å. The spins form (001) layers 2.8 to 3.5 Å apart, two up and two down.", "This is the lowest state found from 11 collinear starts. The list's distances and energies, per Cr, are from rougher runs with fewer k-points, on the structure relaxed from parallel spins. With the full k-points, and relaxed only where that promised a gain, this state lies 3.0 meV per Cr below parallel spins. Relaxing this order promised next to no gain, so its structure is the one to which the parallel start relaxed. The list leaves out further states, from +12.7 up.", "Without a U, the gap in r²SCAN of a compound with moments on an open d shell can be several times too narrow."]}}